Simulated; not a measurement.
{"material": "Ta₅B₆ on Si(110)", "family": "metallic compounds on silicon and germanium", "design": {"semiconductor": "Si", "face": "(110)", "contact": "Ta5B6"}, "name": "Ta₅B₆ on Si(110)", "semiconductor": "Si", "semiconductor_face": "(110)", "contact": "Ta5B6", "contact_structure": "relaxed from COD 1511648", "contact_space_group": "Cmmm", "spin": "none, so any magnetic order is left out", "terminating_element": null, "segregated_element": null, "method": "Periodic cells of alternating semiconductor and contact, each with two interfaces and its own orientation of the contact, which takes the strain. The learned potential PET-MAD chose each cell's endings and arrangement. Our DFT code then relaxed all but the semiconductor's middle in r²SCAN (PAW, 480 eV). A barrier joins r²SCAN's Fermi level to the bulk's HSE06 band edges through the electrostatic potential in that middle, with spin–orbit coupling in the valence edge. It and the interface energy are means of the cell's two interfaces. The interface energy is against the bulk semiconductor and the strained contact, whose strain energy is the learned potential's, at the chemical potentials given, and against the pure element for any added atoms. A relaxation has settled once its forces are under 0.12 eV/Å and the next step promises under 0.03 eV, or once they are under 0.35 eV/Å and two steps have gained under 0.03 eV.", "check_against_measurements": {"summary": "This method failed its comparison with measurements on such contacts. Against published barriers of 12 compound contacts on Si and Ge, half of them sputtered nitrides and most with one reading, it was 0.30 eV off (root mean square). The difference between two contacts was 0.36 eV off, which is worse than the 0.26 eV of predicting none, and had the right sign in only 7 of 18 pairs that differ by 0.2 eV or more. Three of the nitrides, including the worst miss, had an amorphous layer at the interface, which the calculation lacks, but it fails without them too. SiGe and interface energies are unchecked. So these values are this method's, and aren't known to be a real contact's.", "properties": {}}, "notes": ["with one cell, the barrier is that of the arrangement found, and another search could give a different one", "every interface is clean and at 0 K; the search lets the outer 3 to 4 Å of each crystal mix, which for a reactive metal can take up most or all of the contact, as that may be only 11 Å thick", "the search is short and can miss the lowest arrangement, and the barriers have no image lowering or band bending", "the k-mesh is shifted to leave out the zone's centre, so states at a band's very edge aren't sampled; a negative barrier means that the Fermi level lies in the band, and its size is rough", "VASP supplied the band edges' small steps from the k-mesh to the true extrema, and the spin–orbit shift"], "electron_barrier_eV": 0.5, "hole_barrier_eV": 0.62, "hse06_band_gap_eV": 1.12, "interface_energy_J_per_m2": 1.43, "values_are": "means over the cells", "cells_without_a_result": 0, "barrier_standard_error_eV": 0.14, "barrier_standard_error_is": "from the 0.14 eV by which such a contact's cells usually scatter", "chemical_potentials_against_the_elements_eV": {"Si": 0.0, "Ta": -0.93, "B": -0.78}, "cells": [{"contact_face": "(010)", "contact_strains_percent": [1.3, -0.1], "area_angstrom2": 62.8, "formula": "B36Si80Ta36", "electron_barrier_eV": 0.5, "hole_barrier_eV": 0.62, "interface_energy_J_per_m2": 1.43, "k_mesh": [4, 4, 1], "largest_force_eV_per_angstrom": 0.09, "relaxation_settled": true, "thickest_mixed_layer_angstrom": 0.0, "contact_atoms": 72, "contact_atoms_over_3.6_angstrom_from_the_semiconductors": 40, "structure_from_the_learned_potential": {"lattice_angstrom": [[3.846, 5.44, 0.0], [-7.693, 5.44, 0.0], [-0.018, -2.734, 38.222]], "species": ["Ta", "Ta", "Ta", "Ta", "Ta", "Ta", "B", "B", "B", "B", "B", "B", "B", "B", "B", "B", "B", "B", "Ta", "Ta", "Ta", "Ta", "Ta", "Ta", "Si", "Si", "Si", "Si", "Si", "Si", "Si", "Si", "Si", "Si", "Si", "Si", "Si", "Si", "Si", "Si", "Si", "Si", "Si", "Si", "Si", "Si", "Si", "Si", "Si", "Si", "Si", "Si", "Si", "Si", "Si", "Si", "Si", "Si", "Si", "Si", "Si", "Si", "Si", "Si", "Si", "Si", "Si", "Si", "Si", "Si", "Si", "Si", "Si", "Si", "Si", "Si", "Si", "Si", "Si", "Si", "Si", "Si", "Si", "Si", "Si", "Si", "Si", "Si", "Si", "Si", "Si", "Si", "Si", "Si", "Si", "Si", "Si", "Si", "Si", "Si", "Si", "Si", "Si", "Si", "Ta", "Ta", "Ta", "Ta", "Ta", "Ta", "B", "B", "B", "B", "B", "B", "B", "B", "B", "B", "B", "B", "Ta", "Ta", "Ta", "Ta", "Ta", "Ta", "Ta", "Ta", "Ta", "Ta", "Ta", "Ta", "B", "B", "B", "B", "B", "B", "B", "B", "B", "B", "B", "B", "Ta", "Ta", "Ta", "Ta", "Ta", "Ta"], "cartesian_positions_angstrom": [[-4.482, 9.303, -16.047], [-1.269, 2.954, -16.047], [-6.406, 6.582, -16.046], [0.654, 5.674, -16.046], [-3.836, 4.768, -16.034], [-1.915, 7.488, -16.034], [2.893, 6.127, -15.303], [-1.586, 5.22, -15.3], [-4.168, 7.035, -15.3], [-3.514, 2.507, -15.293], [-2.24, 9.748, -15.293], [0.97, 3.407, -15.286], [-2.876, 6.126, -14.337], [1.619, 7.028, -14.338], [-7.369, 5.226, -14.338], [-0.303, 4.315, -14.333], [-5.446, 7.938, -14.334], [-0.951, 8.847, -14.314], [-0.603, 6.58, -13.494], [-5.146, 5.673, -13.494], [-0.002, 2.043, -13.489], [1.947, 4.77, -13.487], [-2.513, 3.853, -13.471], [-3.236, 8.401, -13.471], [-2.878, 6.128, -12.215], [-2.241, 1.654, -12.065], [-3.503, 10.599, -12.062], [-0.205, 4.325, -11.989], [-5.54, 7.923, -11.991], [-1.675, 7.934, -11.401], [-4.074, 4.321, -11.399], [1.84, 6.668, -9.702], [0.1, 0.15, -9.7], [-0.044, 5.231, -9.68], [-5.709, 7.025, -9.68], [-1.867, 6.71, -9.445], [-3.887, 5.542, -9.444], [-1.964, 2.656, -7.771], [-3.79, 9.594, -7.772], [1.969, 2.806, -7.7], [-0.032, 4.006, -7.703], [-1.911, 8.177, -7.628], [-3.843, 4.073, -7.628], [-1.921, 6.796, -5.739], [-5.747, 6.828, -5.792], [-1.935, 1.344, -5.798], [-3.84, 5.448, -5.736], [0.02, 0.021, -5.796], [-0.015, 5.416, -5.791], [-3.846, 4.08, -3.846], [-3.846, 9.519, -3.846], [0.0, 4.08, -3.846], [-1.923, 8.159, -3.846], [1.923, 2.72, -3.846], [-1.923, 2.72, -3.846], [-1.923, 6.8, -1.923], [-5.77, 6.8, -1.923], [-1.923, 1.36, -1.923], [-3.846, 5.44, -1.923], [0.0, 0.0, -1.923], [0.0, 5.44, -1.923], [-3.846, 4.08, 0.0], [-3.846, 9.519, 0.0], [0.0, 4.08, 0.0], [-1.923, 8.159, 0.0], [1.923, 2.72, 0.0], [-1.923, 2.72, 0.0], [-1.923, 6.8, 1.923], [-5.77, 6.8, 1.923], [-1.923, 1.36, 1.923], [-3.846, 5.44, 1.923], [0.0, 0.0, 1.923], [0.0, 5.44, 1.923], [-3.846, 4.08, 3.846], [-3.846, 9.519, 3.846], [0.0, 4.08, 3.846], [-1.923, 8.159, 3.846], [1.923, 2.72, 3.846], [-1.923, 2.72, 3.846], [-1.944, 6.779, 5.796], [-5.776, 6.791, 5.736], [-1.909, 1.383, 5.79], [-3.869, 5.412, 5.792], [-0.001, 0.004, 5.738], [0.011, 5.456, 5.797], [-3.858, 9.501, 7.625], [1.921, 2.727, 7.627], [-1.893, 2.796, 7.697], [-3.894, 3.996, 7.699], [0.042, 4.143, 7.769], [-1.978, 8.085, 7.771], [-0.062, 0.088, 9.441], [-5.733, 6.693, 9.442], [-1.881, 1.571, 9.674], [-3.91, 5.216, 9.68], [0.081, 5.575, 9.698], [-2.025, 6.651, 9.7], [-5.544, 7.918, 11.392], [-4.096, 9.745, 11.396], [-1.722, 2.472, 11.987], [-4.065, 4.305, 11.988], [0.327, 5.143, 12.06], [-2.267, 7.08, 12.064], [-6.742, 6.112, 12.215], [0.587, 2.947, 13.467], [-2.532, 9.278, 13.469], [-1.919, 4.757, 13.482], [-0.024, 7.467, 13.482], [2.526, 5.659, 13.49], [-4.469, 6.566, 13.49], [-4.819, 8.832, 14.311], [-1.621, 2.484, 14.327], [-4.17, 4.301, 14.327], [0.304, 5.212, 14.333], [-6.743, 6.112, 14.336], [-2.248, 7.013, 14.334], [-2.895, 3.392, 15.28], [1.587, 4.294, 15.289], [-3.532, 7.931, 15.289], [-5.45, 5.206, 15.295], [-0.34, 1.581, 15.296], [-0.972, 6.113, 15.299], [-5.781, 7.473, 16.03], [-3.855, 10.192, 16.03], [1.269, 6.567, 16.042], [-3.211, 5.658, 16.041], [-0.654, 3.848, 16.042], [-1.287, 8.378, 16.042], [-3.536, 7.927, 17.858], [-5.458, 5.208, 17.858], [1.594, 4.301, 17.858], [-0.33, 1.58, 17.859], [-0.971, 6.114, 17.863], [-2.894, 3.394, 17.863], [-1.292, 8.38, 18.589], [-3.215, 5.66, 18.59], [-3.856, 10.194, 18.586], [-5.78, 7.473, 18.586], [1.272, 6.567, 18.591], [-0.651, 3.847, 18.59], [-2.573, 9.286, 19.626], [-4.497, 6.566, 19.627], [2.555, 5.66, 19.628], [0.632, 2.94, 19.626], [-0.009, 7.473, 19.631], [-1.932, 4.753, 19.631], [-2.252, 7.02, 20.359], [-4.176, 4.3, 20.359], [-4.817, 8.833, 20.355], [-6.74, 6.113, 20.355], [0.311, 5.207, 20.359], [-1.612, 2.487, 20.359]]}, "structure_relaxed_in_r2scan": {"lattice_angstrom": [[3.846, 5.44, 0.0], [-7.693, 5.44, 0.0], [-0.018, -2.732, 38.156]], "species": ["Ta", "Ta", "Ta", "Ta", "Ta", "Ta", "B", "B", "B", "B", "B", "B", "B", "B", "B", "B", "B", "B", "Ta", "Ta", "Ta", "Ta", "Ta", "Ta", "Si", "Si", "Si", "Si", "Si", "Si", "Si", "Si", "Si", "Si", "Si", "Si", "Si", "Si", "Si", "Si", "Si", "Si", "Si", "Si", "Si", "Si", "Si", "Si", "Si", "Si", "Si", "Si", "Si", "Si", "Si", "Si", "Si", "Si", "Si", "Si", "Si", "Si", "Si", "Si", "Si", "Si", "Si", "Si", "Si", "Si", "Si", "Si", "Si", "Si", "Si", "Si", "Si", "Si", "Si", "Si", "Si", "Si", "Si", "Si", "Si", "Si", "Si", "Si", "Si", "Si", "Si", "Si", "Si", "Si", "Si", "Si", "Si", "Si", "Si", "Si", "Si", "Si", "Si", "Si", "Ta", "Ta", "Ta", "Ta", "Ta", "Ta", "B", "B", "B", "B", "B", "B", "B", "B", "B", "B", "B", "B", "Ta", "Ta", "Ta", "Ta", "Ta", "Ta", "Ta", "Ta", "Ta", "Ta", "Ta", "Ta", "B", "B", "B", "B", "B", "B", "B", "B", "B", "B", "B", "B", "Ta", "Ta", "Ta", "Ta", "Ta", "Ta"], "cartesian_positions_angstrom": [[-4.48, 9.302, -16.003], [-1.272, 2.95, -16.003], [-6.407, 6.574, -16.001], [0.655, 5.678, -16.001], [-3.838, 4.763, -15.996], [-1.914, 7.489, -15.996], [2.894, 6.126, -15.268], [-1.577, 5.216, -15.27], [-4.175, 7.036, -15.27], [-3.515, 2.508, -15.24], [-2.237, 9.744, -15.24], [0.97, 3.406, -15.258], [-2.876, 6.126, -14.296], [1.616, 7.03, -14.296], [-7.368, 5.222, -14.295], [-0.292, 4.317, -14.288], [-5.46, 7.935, -14.288], [-0.953, 8.846, -14.268], [-0.621, 6.575, -13.452], [-5.131, 5.677, -13.453], [-0.019, 2.038, -13.46], [1.96, 4.774, -13.46], [-2.498, 3.87, -13.437], [-3.255, 8.382, -13.437], [-2.876, 6.125, -12.15], [-2.329, 1.693, -12.014], [-3.422, 10.558, -12.014], [-0.194, 4.33, -11.966], [-5.558, 7.92, -11.966], [-1.711, 7.973, -11.41], [-4.043, 4.279, -11.411], [1.839, 6.661, -9.701], [0.099, 0.144, -9.701], [-0.044, 5.219, -9.676], [-5.711, 7.028, -9.677], [-1.874, 6.706, -9.463], [-3.882, 5.541, -9.461], [-1.974, 2.65, -7.773], [-3.785, 9.595, -7.773], [1.974, 2.812, -7.698], [-0.04, 3.993, -7.698], [-1.912, 8.174, -7.639], [-3.846, 4.072, -7.639], [-1.921, 6.795, -5.746], [-5.744, 6.834, -5.795], [-1.94, 1.341, -5.803], [-3.843, 5.448, -5.745], [0.023, 0.022, -5.801], [-0.019, 5.41, -5.794], [-3.846, 4.08, -3.846], [-3.846, 9.519, -3.846], [0.0, 4.08, -3.846], [-1.923, 8.159, -3.846], [1.923, 2.72, -3.846], [-1.923, 2.72, -3.846], [-1.923, 6.8, -1.923], [-5.77, 6.8, -1.923], [-1.923, 1.36, -1.923], [-3.846, 5.44, -1.923], [0.0, 0.0, -1.923], [0.0, 5.44, -1.923], [-3.846, 4.08, 0.0], [-3.846, 9.519, 0.0], [0.0, 4.08, 0.0], [-1.923, 8.159, 0.0], [1.923, 2.72, 0.0], [-1.923, 2.72, 0.0], [-1.923, 6.8, 1.923], [-5.77, 6.8, 1.923], [-1.923, 1.36, 1.923], [-3.846, 5.44, 1.923], [0.0, 0.0, 1.923], [0.0, 5.44, 1.923], [-3.846, 4.08, 3.846], [-3.846, 9.519, 3.846], [0.0, 4.08, 3.846], [-1.923, 8.159, 3.846], [1.923, 2.72, 3.846], [-1.923, 2.72, 3.846], [-1.946, 6.778, 5.803], [-5.773, 6.792, 5.747], [-1.903, 1.39, 5.795], [-3.872, 5.406, 5.796], [-0.002, 0.004, 5.748], [0.017, 5.458, 5.804], [-3.857, 9.506, 7.643], [1.924, 2.727, 7.643], [-1.883, 2.805, 7.701], [-3.897, 3.989, 7.701], [0.05, 4.149, 7.776], [-1.983, 8.084, 7.776], [-0.05, 0.093, 9.469], [-5.735, 6.698, 9.468], [-1.88, 1.581, 9.682], [-3.904, 5.211, 9.682], [0.084, 5.576, 9.706], [-2.021, 6.656, 9.706], [-5.574, 7.962, 11.418], [-4.06, 9.707, 11.418], [-1.734, 2.473, 11.972], [-4.052, 4.315, 11.972], [0.405, 5.108, 12.021], [-2.346, 7.121, 12.021], [-6.741, 6.115, 12.16], [0.573, 2.93, 13.445], [-2.514, 9.299, 13.445], [-1.904, 4.763, 13.469], [-0.038, 7.465, 13.469], [2.544, 5.666, 13.462], [-4.486, 6.562, 13.461], [-4.817, 8.834, 14.277], [-1.632, 2.484, 14.297], [-4.156, 4.305, 14.297], [0.308, 5.21, 14.305], [-6.741, 6.115, 14.306], [-2.25, 7.018, 14.305], [-2.894, 3.394, 15.267], [1.591, 4.293, 15.25], [-3.533, 7.936, 15.249], [-5.442, 5.205, 15.28], [-0.347, 1.584, 15.28], [-0.971, 6.114, 15.278], [-5.778, 7.477, 16.007], [-3.857, 10.191, 16.006], [1.268, 6.562, 16.012], [-3.21, 5.666, 16.012], [-0.652, 3.85, 16.014], [-1.29, 8.378, 16.014], [-3.535, 7.927, 17.836], [-5.457, 5.209, 17.833], [1.592, 4.301, 17.836], [-0.332, 1.579, 17.833], [-0.971, 6.114, 17.834], [-2.894, 3.394, 17.83], [-1.292, 8.38, 18.564], [-3.215, 5.661, 18.566], [-3.855, 10.194, 18.561], [-5.78, 7.473, 18.561], [1.272, 6.566, 18.567], [-0.65, 3.848, 18.564], [-2.574, 9.286, 19.604], [-4.497, 6.567, 19.606], [2.554, 5.66, 19.606], [0.632, 2.942, 19.604], [-0.009, 7.474, 19.609], [-1.934, 4.753, 19.609], [-2.254, 7.02, 20.334], [-4.178, 4.299, 20.336], [-4.818, 8.834, 20.335], [-6.741, 6.114, 20.34], [0.312, 5.208, 20.334], [-1.611, 2.489, 20.336]]}}], "notes_on_the_results": {"notes": ["the chemical potentials given are in the middle of the range that the two crystals allow; the search could add or remove atoms at those, as if from a reservoir, and the interface energy includes what that gained; had the two crystals been their only source, with pure elements left over, the same cells would give about 2.1 J/m², or less if those elements reacted in turn"]}, "run_times": ["structure search with the learned potential PET-MAD, 2 runs (151 to 152 atoms): 658 to 811 s each on 16 vCPUs (Intel Xeon).", "r²SCAN relaxation in our DFT code (152 atoms): 78 s on 16 vCPUs (AMD EPYC).", "r²SCAN single point in our DFT code (152 atoms): 425 s on 16 vCPUs (AMD EPYC)."]}